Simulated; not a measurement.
{"material": "amorphous Sb₁₆Se₈₄", "family": "selector and phase-change alloys", "design": {"base": "Se", "second": "Sb", "second_percent": 16, "third": null, "third_percent": 0, "fourth": null, "fourth_percent": 0}, "nominal_atomic_percent": {"Sb": 16.0, "Se": 84.0}, "method": "One cell of this glass. A learned potential (a NEP) made a melt of about 100 atoms at 1400 K. The DFT code then cooled it on r²SCAN+rVV10's own forces, from 1200 to 300 K at 14 K/ps under 0.3 GPa, at Γ, with large-core PAW datasets, a cutoff of 300 eV, a smearing of 0.15 eV, steps of 10 fs and a loose convergence of the electrons. It then relaxed the atoms and the volume at 0 K, with its usual datasets. One cell's values scatter about the glass's. The load was chosen to bring six trial glasses near their measured densities when a learned potential cooled them. So fast a quench leaves more disorder than a real glass has, and the composition may really crystallise or unmix. The DFT code calculated the cells in r²SCAN+rVV10 at Γ, without spin. A cell counts as relaxed if no force is over 0.15 eV/Å. A learned potential proposes how the ions follow a strain or a field, and directions in which it slides are pinned. That can leave one cell's modulus a fifth too high. The moduli are Voigt's averages, an upper bound. Neighbours are counted within 0.4 Å of the sum of their covalent radii but not across four-membered rings, and their means are over the atoms. The mean bond length averages each kind of bond's median. The formation energy is from the elements' crystals, in the same build and at the same cutoff but on their own k-meshes, with no correction. The electrons' responses are plain r²SCAN's. ε∞ and the Born charges are by perturbation theory, on a shifted 2×2×2 mesh. The spectrum is the DFT code's, of independent electrons on a 2×2×2 mesh, with the empty bands raised by HSE06's shift. Tauc's line is fitted where α is 100,000 to 400,000 per cm. The index is at 1550 nm, from that spectrum alone. The index leaves out the defects' absorption, below the Tauc gap or under 0.25 eV in r²SCAN. From that cut up to the foot of the range of Tauc's fit, or to 0.2 eV above the cut if that is higher, ε₂ is capped by a curve of Tauc's form, (1 − cut/E)², which is scaled to meet the spectrum there, so that ε₂ falls to zero with no step. That shape is a choice. The cut, and the share of ε₂ that the cap keeps, are the whole glass's. A nearly gapless cell's index can be a fifth from the others'. In plain r²SCAN this cell's gap is 1.11 eV at Γ, but 1.01 eV on the spectrum's mesh, so a gap at Γ overstates its band gap.", "check_against_measurements": "None of these values has been checked against measurements.", "atoms_in_the_cell": {"Sb": 16, "Se": 84}, "density_g_per_cm3": 4.704, "youngs_modulus_gpa": null, "mean_coordination": 2.18, "mean_bond_length_angstrom": 2.477, "formation_energy_ev_per_atom": -0.016, "static_dielectric_constant": 12.523, "refractive_index": 2.91, "tauc_gap_ev": null, "bulk_modulus_gpa": null, "shear_modulus_gpa": null, "electronic_dielectric_constant": 8.563, "hse06_gap_between_levels_at_gamma_ev": 1.56, "failures": [], "structure_relaxed_by_dft": {"cubic_cell_side_angstrom": 14.469, "positions_angstrom": {"Sb": [[11.868, 12.377, 4.353], [11.867, 0.969, 13.433], [11.569, 2.559, 6.884], [5.982, 1.168, 1.191], [5.997, 10.283, 11.302], [0.125, 0.331, 9.983], [11.569, 4.693, 0.448], [3.764, 1.841, 12.629], [3.422, 3.936, 2.636], [3.112, 6.294, 11.199], [4.485, 9.721, 7.521], [8.294, 12.769, 2.734], [13.974, 14.072, 2.142], [14.43, 8.439, 11.632], [14.216, 5.8, 8.674], [11.966, 7.564, 3.029]], "Se": [[4.976, 12.229, 6.919], [4.489, 2.775, 10.321], [13.195, 0.156, 4.607], [5.97, 13.173, 3.803], [1.124, 3.594, 9.01], [3.734, 1.544, 5.161], [3.427, 13.495, 8.174], [14.125, 4.951, 14.433], [6.102, 9.714, 1.908], [8.593, 8.157, 13.926], [2.036, 9.74, 6.503], [3.757, 10.087, 9.953], [0.465, 3.245, 6.361], [6.286, 12.768, 10.396], [5.112, 13.213, 1.607], [8.605, 9.33, 4.668], [9.517, 13.308, 4.993], [5.249, 1.809, 7.014], [1.674, 14.085, 13.73], [6.634, 5.441, 11.008], [7.677, 7.363, 5.409], [12.794, 8.102, 13.715], [4.842, 9.119, 3.812], [10.539, 3.205, 13.097], [1.913, 7.577, 13.094], [2.49, 14.014, 11.5], [9.169, 8.037, 11.686], [14.307, 12.493, 7.308], [2.574, 3.621, 5.514], [10.145, 10.278, 11.389], [11.835, 0.423, 8.446], [14.392, 6.776, 5.362], [12.958, 12.54, 12.797], [8.507, 0.592, 1.456], [1.008, 12.4, 3.495], [11.695, 12.767, 1.784], [0.486, 12.066, 14.022], [8.511, 5.037, 1.968], [3.625, 4.384, 14.419], [9.817, 5.767, 8.213], [0.586, 2.808, 0.165], [13.513, 12.46, 10.523], [11.694, 2.757, 2.146], [13.526, 1.921, 11.669], [6.203, 6.587, 8.945], [6.078, 0.79, 13.106], [7.932, 10.44, 14.031], [1.724, 13.995, 6.691], [6.003, 3.969, 6.594], [10.288, 1.302, 10.07], [0.892, 9.103, 1.854], [11.386, 4.192, 8.987], [2.383, 6.301, 2.463], [4.535, 5.425, 7.798], [6.587, 1.887, 9.863], [9.854, 9.068, 2.668], [8.297, 12.985, 9.323], [1.209, 2.546, 2.437], [5.523, 5.796, 14.435], [1.744, 4.1, 11.431], [10.164, 14.238, 11.801], [8.26, 11.207, 7.58], [4.351, 11.155, 13.251], [8.693, 1.928, 4.367], [7.455, 4.406, 14.439], [4.589, 9.224, 0.09], [8.073, 3.754, 10.466], [7.39, 3.783, 3.631], [10.161, 11.089, 13.555], [1.818, 7.338, 9.189], [10.87, 5.589, 4.418], [13.198, 8.81, 4.951], [11.353, 9.113, 8.629], [11.115, 7.312, 6.999], [13.288, 9.771, 0.803], [7.698, 9.407, 8.802], [5.683, 6.979, 4.102], [2.173, 11.049, 1.943], [12.672, 4.166, 3.754], [0.819, 10.645, 8.296], [10.856, 10.994, 7.465], [2.158, 7.022, 4.706], [9.015, 2.351, 6.688], [13.108, 6.313, 10.974]]}}, "notes_on_the_results": {"why_null": "Values of tauc_gap_ev that aren't known to be sound are left out. Values of youngs_modulus_gpa, bulk_modulus_gpa and shear_modulus_gpa that aren't known to be sound are left out."}, "run_times": ["melt and quench on a learned NEP in LAMMPS, and an anneal on PET-MAD-S 1.6, of which only 4 hot melts are used here, 6 runs (100 atoms): 1,020 to 1,076 s each on 4 vCPUs (AMD EPYC).", "r²SCAN+rVV10 dynamics in the DFT code, for one of a quench's four stages, 16 runs (100 atoms): 153 to 229 s each on one H200.", "r²SCAN+rVV10 relaxation, 4 runs (100 atoms): 90 to 277 s each on 8 vCPUs (AMD EPYC).", "r²SCAN optical spectrum and HSE06 levels in the DFT code, 4 runs (100 atoms): 179 to 197 s each on 16 vCPUs (AMD EPYC).", "r²SCAN+rVV10 elastic constants in the DFT code, with the ions' moves proposed by the learned potential PET-MAD-S 1.6, 4 runs (100 atoms): 217 to 508 s each on 16 vCPUs (AMD EPYC, Intel Xeon).", "r²SCAN response to a field in the DFT code, 4 runs (100 atoms): 394 to 885 s each on 16 vCPUs (AMD EPYC, Intel Xeon).", "r²SCAN+rVV10 force constants in the DFT code, along moves proposed by the learned potential PET-MAD-S 1.6, 4 runs (100 atoms): 143 to 340 s each on 16 vCPUs (AMD EPYC, Intel Xeon)."]}